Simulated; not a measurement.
{"formula": "Ni5Ge", "space_group": "Cmmm", "property": "relaxed structure and formation energy", "method": {"name": "r²SCAN", "program": "dft", "known_error": "On magnetic metals in our tests, it missed measured formation enthalpies by 0.08 eV per atom and volumes by 2% on average. Its competing phases and elements may have used one too. Put on one zero, their energies agreed within 0.13 meV per atom in nine of ten, but about one magnetic run in fifty ended in another state."}, "notes": ["A learned potential took the relaxation's first steps, and DFT finished it. No distortion of lower symmetry was looked for, except any that an order of spins or orbitals brings, so the crystal may be unstable against one.", "The hull is built from a list of measured and predicted phases of these elements, in the same method. Most of those were relaxed by a learned potential and then loosely by DFT, which in a few left the potential's cell as it was.", "In our tests the cohesive energies of 22 transition metals missed by 0.4 eV per atom on average, and a compound carries its elements' errors in proportion.", "The states at the Fermi level are averaged over about 0.1 eV.", "A label such as Ni1 counts that element's sites, in the structure's order.", "The formation energy is relative to ferromagnetic fcc Ni and diamond Ge.", "r²SCAN can give a metal moments that are too large, or that the real one lacks, and can choose the wrong order."], "structure": {"cell": {"a": 3.554, "b": 10.431, "c": 3.522}, "sites": [["Ni", "2a", 0, 0, 0], ["Ni", "4i", 0, 0.3315, 0], ["Ni", "4j", 0, 0.1662, 0.5], ["Ge", "2c", 0.5, 0, 0.5]], "relaxed_in": "r²SCAN", "before_relaxation": {"source": "a calculated one from the Alexandria database", "space_group": "Cmmm", "cell": {"a": 3.609, "b": 10.52, "c": 3.551}, "sites": [["Ni", "2a", 0, 0, 0], ["Ni", "4i", 0, 0.332, 0], ["Ni", "4j", 0, 0.1666, 0.5], ["Ge", "2c", 0.5, 0, 0.5]]}}, "values": {"formation_energy_eV_per_atom": -0.128, "energy_above_hull_meV_per_atom": 35, "cohesive_energy_eV_per_atom": 4.65, "band_gap_eV": 0.0, "states_at_fermi_level_per_eV_per_atom": 0.83, "unenhanced_sommerfeld_coefficient_mJ_per_K2_per_mol_of_atoms": 1.95, "density_g_per_cm3": 9.31, "volume_Å3_per_atom": 10.88, "magnetic_order": "ferromagnetic", "kind_of_order_is_decided_in_this_method": true, "net_moment_μB_per_formula_unit": 2.13, "dimensions_of_bonding": 3, "is_polar": false, "nearest_neighbours_Å": {"Ni–Ni": 2.46, "Ni–Ge": 2.48}, "neighbours": {"Ni1": "8 Ni (4 at 2.47 and 4 at 2.50 Å) and 4 Ge at 2.50 Å [cuboctahedron]", "Ni2": "10 Ni (4 at 2.46 and 6 at 2.50 Å) and 2 Ge at 2.49 Å [cuboctahedron]", "Ni3": "10 Ni at 2.46 to 2.50 Å and 2 Ge at 2.48 Å [cuboctahedron]", "Ge": "12 Ni (4 at 2.48, 4 at 2.49 and 4 at 2.50 Å) [cuboctahedron]"}, "shortest_distances_of_other_pairs_Å": {"Ge–Ge": 3.52}, "lowest_mixture_of_other_formulas": [{"formula": "Ni3Ge", "space_group": "Pm-3m", "share_of_atoms": 0.667, "formation_energy_eV_per_atom": -0.244, "structure_is_from": "the Materials Project"}, {"formula": "Ni", "share_of_atoms": 0.333}], "energy_above_that_mixture_meV_per_atom": 35}, "notes_on_the_results": {"notes": ["Another structure of this formula, one built by analogy with a form of Pd₅Ge, in space group Cmme, lies 7 meV per atom above the crystal."]}, "run_times": {"relaxation_and_ground_state": ["The learned potential PET-OMat, first guess at the structure, which DFT may not use (6 atoms): 9 s on 4 vCPUs (AMD EPYC).", "r²SCAN single point, 6 runs (6 atoms): from 9 s (672 k-points, light settings) to 28 s (1,344 k-points, spin-polarised) on 4 vCPUs (AMD EPYC), summing to 1.8 min.", "r²SCAN single point, 21 runs (12 atoms, spin-polarised, light settings): from 10 s (336 k-points) to 26 s (384 k-points) on 16 vCPUs (AMD EPYC), summing to 5.5 min.", "r²SCAN relaxation, 2 runs (6 atoms, spin-polarised): 11 s (576 k-points, 5 steps) and 16 s (1,344 k-points, 4 steps) on 16 vCPUs (AMD EPYC).", "r²SCAN single point, 4 runs (6 atoms, 672 k-points, spin-polarised, light settings): 43 to 80 s each on 4 vCPUs (AMD EPYC), summing to 4.2 min.", "r²SCAN single point (12 atoms, 672 k-points, spin-polarised): 56 s on 16 vCPUs (AMD EPYC).", "r²SCAN relaxation (12 atoms, 324 k-points, spin-polarised, 5 steps): 2.2 min on 16 vCPUs (AMD EPYC).", "r²SCAN single point with band energies (6 atoms, 1,344 k-points, bands at 532 k-points, spin-polarised): 16 s on 16 vCPUs (AMD EPYC).", "Together these used 2.9 vCPU-hours."]}}